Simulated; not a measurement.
{"formula": "La2Pd3Ag6", "space_group": "P-62m", "property": "orbital make-up of the electronic states", "method": {"name": "r²SCAN, with Löwdin's projections of the states", "program": "our DFT code", "known_error": "In our tests on 61 crystals, our DFT code and VASP agreed within 0.05 eV on a centre and 1 point on a share nine times in ten, but another choice of orbitals often changes a share by 10 to 60% of itself, and typically moves a centre by 0.1 eV, or by 0.3 for an early metal's d and 0.7 for a metal's p."}, "notes": ["Our DFT code projects the states on free atoms' orbitals, made orthogonal by Löwdin's method, and our own script averages over energy, so counts and shares are approximate.", "A shell's centre is the mean energy of the middle 80% of its filled states, over all its element's atoms, and its marks are the means around their 10% and 90% points. Its count includes its share of the bonds, so a formally empty shell has one too.", "Energies are from the Fermi level, and states are counted down to −12 eV, or −17 for La 5d. A shell may have gaps between its marks, so its centre is a mean and needn't be a level. Weight in a distant band can pull a mark far out, and the centre too.", "Densities of states are of both spins, and are converged to about 5%, except beside narrow peaks and in dips. Those at the Fermi level are averaged over about 0.1 eV, so beside a steep edge they take in its tail.", "The d shell of La is wide enough to take in part of the neighbours' states, so its weight in the filled states and at the Fermi level can be too high.", "The f shell of La is empty in the free atom, so its count is mixed in from other states, and its weight in the filled states and at the Fermi level depends much on the projection."], "caution": "Some of these results are doubtful; see the notes after them.", "structure": {"cell": {"a": 7.942, "c": 4.234}, "sites": [["La", "2c", "1/3", "2/3", 0], ["Pd", "3g", 0.4143, 0, 0.5], ["Ag", "3f", 0.2022, 0, 0], ["Ag", "3g", 0.7489, 0, 0.5]], "relaxed_in": "r²SCAN", "starting_structure": "a calculated one from the Alexandria database"}, "values": {"filled_shells": {"La 5d": {"electrons_per_atom": 1.9, "centre_eV": -2.39, "lower_mark_eV": -4.9, "upper_mark_eV": -0.4}, "La 4f": {"electrons_per_atom": 0.2, "centre_eV": -2.09, "lower_mark_eV": -4.6, "upper_mark_eV": -0.2}, "Pd 4d": {"electrons_per_atom": 9.4, "centre_eV": -2.71, "lower_mark_eV": -4.6, "upper_mark_eV": -1.9}, "Ag 4d": {"electrons_per_atom": 9.8, "centre_eV": -4.83, "lower_mark_eV": -6.0, "upper_mark_eV": -3.2}}, "states_at_the_fermi_level_per_eV_per_atom": 0.38, "mean_states_per_eV_per_atom_in_ranges_from_the_fermi_level": {"−1.5 to 0 eV": 0.37, "−0.3 to 0 eV": 0.33, "0 to 0.3 eV": 0.36, "0 to 1.5 eV": 0.55}, "shares_at_the_fermi_level_percent": {"La 5d": 27, "Pd 4d": 11, "Ag 4d": 6, "La 4f": 4, "the rest": 52}, "states_at_the_fermi_level_per_eV_per_atom_of_its_element": {"La 5d": 0.57, "La 4f": 0.089, "Pd 4d": 0.15, "Ag 4d": 0.039}}, "ground_state": {"method": "r²SCAN", "program": "our DFT code", "energy_above_hull_meV_per_atom": 82, "magnetic_order": "none"}, "notes_on_the_results": {"notes": ["Within 1.5 eV of the Fermi level the density of states, per eV and atom and averaged over about 0.1 eV, is highest (1.23) at the upper end of that range. Within 1.5 eV of the Fermi level it is lowest (0.28) at +0.30 eV.", "The rest of the states lies in shells that aren't named, such as most elements' outer s, or in no orbital, as between the atoms. At the Fermi level it is so large that the named shells are a poor description. Most metals' empty p shells aren't projected on, so their neighbours' counts and shares take in part of that weight."]}, "run_times": {"this_property": ["Our DFT code, r²SCAN single point with density of states (11 atoms, 225 k-points, 1,600-point k-mesh for the density of states): 22 s on 16 vCPUs (AMD EPYC)."]}}